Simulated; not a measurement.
{"formula": "CsRb2SbCl6", "space_group": "R3", "property": "Mössbauer parameters", "of": {"nucleus": "121Sb"}, "method": {"name": "r²SCAN+rVV10", "program": "dft", "known_error": "In our tests its isomer shifts missed 16 measured ones by 0.5 mm/s on average, and its quadrupole couplings missed 83 measured ones of various elements, three of them Sb's, by 10% in the median."}, "notes": ["The parameters are for atoms at rest. Velocities are for the γ ray of 37.13 keV. The coupling is eQVzz, for the ground level's tabulated quadrupole moment Q of −543 mb (Stone, IAEA, INDC(NDS)-0833, 2021).", "The isomer shift is against InSb, from the density at the nucleus by a straight line that is fitted to the measured shifts of 16 sites. In our tests that line put InSb itself at +0.47 mm/s, and not at zero. How well it ranks similar crystals hasn't been tested.", "Spin–orbit coupling is left out, which can move the gradients at and beside Sb. In our tests it moved some heavy elements' by next to nothing, and Bi's in Bi₂Se₃ by over half.", "The remaining notes are on the crystal's structure and ground state.", "The gap of a halide in r²SCAN+rVV10 is typically 25 to 35% too narrow, by our tests.", "With spin–orbit coupling a gap in r²SCAN+rVV10 is usually too narrow, so it needn't be nearer the real one than the gap without."], "values": {"sites": {"Sb": {"isomer_shift_mm_per_s": -10.45, "quadrupole_coupling_mm_per_s": 0.76, "Vzz_1e21_V_per_m2": -1.73, "asymmetry": 0, "Vzz_axis": "along c"}}}, "structure": {"cell": {"a": 8.091, "c": 19.445}, "sites": [["Cs", "3a", 0, 0, 0], ["Rb", "3a", 0, 0, 0.2185], ["Rb", "3a", 0, 0, 0.7338], ["Sb", "3a", 0, 0, 0.5137], ["Cl", "9b", 0.0084, 0.7518, 0.5968], ["Cl", "9b", 0.0624, 0.3536, 0.1111]], "relaxed_in": "r²SCAN+rVV10", "starting_structure": "a calculated one from the Alexandria database"}, "ground_state": {"method": "r²SCAN+rVV10", "program": "dft", "energy_above_hull_meV_per_atom": 61, "magnetic_order": "none"}, "notes_on_the_results": {"notes": ["By Löwdin's projections, Sb's valence shell holds 1.95 s and 1.91 p electrons, of which the p orbital along the axis of Vzz holds 0.64 electrons, and the two across it 0.63 each on average. These counts move charge from anions to cations, so they compare only between sites with like neighbours, and to about 0.03 electron. In our tests an imbalance of under 0.2 electron followed the gradient poorly. In a few test crystals an s electron was worth about −19 mm/s of shift, and a p electron +1."]}, "run_times": {"this_property": ["r²SCAN+rVV10 single point with electric field gradients (10 atoms, 5×5×5 k-mesh): 34 s on 4 vCPUs (Intel Xeon).", "r²SCAN+rVV10 single point (10 atoms, 5×5×5 k-mesh): 45 s on 4 vCPUs (Intel Xeon).", "Together these used 5.3 vCPU-minutes."]}}